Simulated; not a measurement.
{"formula": "Ba5Ga6H2", "space_group": "P-3c1", "property": "effective masses", "method": {"name": "r²SCAN without spin–orbit coupling or phonons, as the bare bands' conductivity masses, averaged over each edge's carriers at 300 K", "program": "The DFT code and BoltzTraP2 26.3.1", "known_error": "In our tests against HSE06 with spin–orbit coupling, r²SCAN's mean masses were 8% off for the electrons of 12 semiconductors and 13% off for the holes of nine, which were mostly too light."}, "notes": ["A carrier's mass is the harmonic mean over directions.", "The distance to the next band is the least at one k-point, among the states within 0.1 eV of the edge.", "Coordinates of k are in the reciprocal axes of the conventional cell."], "structure": {"cell": {"a": 7.78, "c": 14.472}, "sites": [["Ba", "4d", "1/3", "2/3", 0.018], ["Ba", "6f", 0.3528, 0, 0.25], ["Ga", "12g", 0.0167, 0.2066, 0.9237], ["H", "4d", "1/3", "2/3", 0.2034]], "relaxed_in": "r²SCAN", "starting_structure": "a calculated one from the Materials Project"}, "values": {"electron_mass_mₑ": 1.1, "electron_masses_by_direction_mₑ": {"in the ab plane": 1.4, "along c": 0.71}, "electron_density_of_states_mass_mₑ": 3.1, "effective_density_of_conduction_states_at_300_K_per_cm3": 1.4e+20, "conduction_bottom_at": "near k = (0.24, 0, 0)", "distance_to_the_next_conduction_band_eV": 0.16, "hole_mass_mₑ": 0.71, "hole_masses_by_direction_mₑ": {"in the ab plane": 0.63, "along c": 0.93}, "hole_density_of_states_mass_mₑ": 0.69, "effective_density_of_valence_states_at_300_K_per_cm3": 1.4e+19, "valence_top_at": "Γ", "distance_to_the_next_valence_band_eV": 0.21}, "ground_state": {"method": "r²SCAN", "program": "dft", "energy_above_hull_meV_per_atom": 0, "magnetic_order": "none"}, "notes_on_the_results": {"notes": ["The remaining notes are on the crystal's structure and ground state.", "The crystal's relaxation began in space group P3c1 with 26 atoms in the primitive cell, and ended within 0.03 Å of the higher symmetry of space group P-3c1.", "At its size, the gap in r²SCAN is typically 20 to 40% too narrow, by our tests, and can be under half the real one."]}, "run_times": {"this_property": ["r²SCAN single point with band energies, 6 runs (26 atoms, 36 k-points): from 9 s (bands at 13 k-points) to 1.8 min (bands at 320 k-points) on 16 vCPUs (AMD EPYC), summing to 6.5 min.", "r²SCAN single point with band energies (26 atoms, 36 k-points, bands at 1 k-point): 18 s on 4 vCPUs (AMD EPYC).", "BoltzTraP2, band interpolation and Boltzmann transport (26 atoms, 8 bands, 482 irreducible k-points): 9 s on 4 vCPUs (AMD EPYC).", "Together these used 1.8 vCPU-hours."]}}